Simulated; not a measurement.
{"formula": "Pd3TlH", "space_group": "Pm-3m", "property": "Seebeck coefficient against doping and temperature", "of": {"carriers": "holes"}, "method": {"name": "Boltzmann equation at a constant relaxation time, on HSE06's bands with spin–orbit coupling, as our own script fitted them to its levels and r²SCAN's", "program": "The DFT code and BoltzTraP2 26.3.1", "known_error": "In our tests on five undoped semimetals at 300 K, it had the wrong sign in two, and missed the measured coefficients by 8 to 79 μV/K, while it gave another, Fe₂VAl, a false gap of about 1 eV. In later tests with the DFT code on ScAs and WSi₂, whose bands overlap by over 1 eV, it had the right signs, and missed their small coefficients by up to 7 μV/K. Our only test on a doped crystal whose bands overlap by over 0.1 eV in r²SCAN was Cu₃SbSe₄, which is really a semiconductor, and there it missed measured coefficients by up to 370 μV/K."}, "notes": ["Each mass is that of one parabolic band with as many holes and the same conductivity or Seebeck coefficient. Those are of the holes alone, and count the undoped crystal's own among them.", "While one sign of carrier conducts, the coefficient depends on how the relaxation time changes with energy, and not on its length. The second set of values has scattering in proportion to the density of states, which in doped crystals missed measurements by more, nearly always falling short, and sometimes had the wrong sign. Among undoped semimetals it had the measured sign in CoSi, NbP, NbAs, TaAs and ScAs, but on r²SCAN's bands not in Fe₂VAl.", "Doping only moves the Fermi level in the static crystal's bands, which is crude at 10²¹ per cm³. Phonon drag and polarons are left out, and whether the crystal can be so doped or so heated isn't calculated."], "caution": "Some of these results are doubtful; see the notes after them.", "values": {"net_doping_per_cm3": [1e+18, 1e+19, 1e+20, 1e+21], "seebeck_coefficient_microvolt_per_K": {"300 K": [8, 8, 8, 8], "600 K": [15, 15, 15, 16], "900 K": [22, 22, 22, 23]}, "seebeck_coefficient_with_scattering_by_density_of_states_microvolt_per_K": {"300 K": [6, 6, 6, 4], "600 K": [12, 12, 11, 7], "900 K": [17, 17, 16, 10]}, "conductivity_over_relaxation_time_1e18_per_ohm_m_s": {"300 K": [170, 170, 170, 210], "600 K": [170, 170, 180, 210], "900 K": [170, 170, 180, 210]}, "undoped_seebeck_coefficient_microvolt_per_K": {"300 K": 8, "600 K": 15, "900 K": 22}, "undoped_seebeck_coefficient_with_scattering_by_density_of_states_microvolt_per_K": {"300 K": 6, "600 K": 12, "900 K": 17}, "undoped_conductivity_over_relaxation_time_1e18_per_ohm_m_s": {"300 K": 170, "600 K": 170, "900 K": 170}, "undoped_carriers_of_each_sign_per_cm3": {"300 K": 8.9e+20, "600 K": 9e+20, "900 K": 9.3e+20}, "fermi_level_below_the_valence_band_top_eV": {"300 K": [0.45, 0.45, 0.47, 0.64], "600 K": [0.45, 0.45, 0.47, 0.64], "900 K": [0.45, 0.45, 0.47, 0.63]}, "conductivity_mass_in_electron_masses": {"300 K": [0.24, 0.24, 0.24, 0.26], "600 K": [0.24, 0.24, 0.25, 0.26], "900 K": [0.25, 0.25, 0.25, 0.27]}, "seebeck_mass_in_electron_masses": {"300 K": [0.67, 0.67, 0.67, 0.66], "600 K": [0.67, 0.67, 0.67, 0.67], "900 K": [0.67, 0.67, 0.67, 0.67]}, "highest_power_factor_over_relaxation_time_1e10_W_per_m_K2_s": {"300 K": 1.4, "600 K": 5.4, "900 K": 12}, "doping_at_that_power_factor_per_cm3": {"300 K": 7e+20, "600 K": 1e+21, "900 K": 1e+21}, "seebeck_coefficient_at_that_power_factor_microvolt_per_K": {"300 K": 8, "600 K": 16, "900 K": 23}, "overlap_of_these_bands_eV": 1.4}, "structure": {"cell": {"a": 4.091}, "sites": [["Pd", "3c", 0, 0.5, 0.5], ["Tl", "1a", 0, 0, 0], ["H", "1b", 0.5, 0.5, 0.5]], "relaxed_in": "r²SCAN", "starting_structure": "a calculated one from the Materials Project"}, "ground_state": {"method": "r²SCAN", "program": "dft", "energy_above_hull_meV_per_atom": 0, "magnetic_order": "none"}, "notes_on_the_results": {"notes": ["The bands are r²SCAN's, corrected by a fit to HSE06's own levels at 67 k-points. Near the edges the fit misses a point that is left out of it by about 28 meV, on average.", "The bands have an overlap of 1.40 eV, against an overlap of 1.02 eV in r²SCAN with spin–orbit coupling. A narrow gap or an overlap can change much with the method, and these results with it.", "Within 0.3 eV of their top, the valence bands have maxima at a point near k = (0.06, 0.06, 0.06) (8 valleys). Here k is in the reciprocal axes of the conventional cell. Valleys with a barrier of under 15 meV between them count as one.", "BoltzTraP2 interpolated the bands from 654 k-points that symmetry leaves distinct, and misses further points in and around the overlap by about 3 meV.", "If the real crystal has a gap, even HSE06 may leave it too narrow or closed, since the structure was relaxed without one, which can move the bonds that set it.", "The undoped crystal's own electrons and holes change the coefficient by 10 μV/K or more up to 10²¹ per cm³ at 300 K, up to 10²¹ at 600 K and up to 10²¹ at 900 K, and the second set's often at heavier doping and lower temperature too. Those values hang on the overlap, and on giving electrons and holes the same relaxation time.", "The undoped values hang on the overlap, and the coefficient above all on the assumption that electrons and holes have the same relaxation time.", "The highest power factor is sought among the dopings of 10¹⁷ to 10²¹ per cm³ that give the coefficient the carriers' own sign, and leave the Fermi level within 0.5 eV of the overlap. At 600 and 900 K it is still rising at one of those limits. At 300, 600 and 900 K its coefficient is under 100 μV/K in size, so the carriers' own conduction of heat would leave a poor thermoelectric."]}, "run_times": {"this_property": ["r²SCAN+SOC single point with band energies, 5 runs (5 atoms, 686 k-points): from 12 s (bands at 10 k-points) to 22 s (bands at 23 k-points) on 4 vCPUs, summing to 80 s.", "r²SCAN+SOC single point with band energies, 5 runs (5 atoms, 686 k-points): from 7 s (bands at 122 k-points) to 11 s (bands at 131 k-points) on 16 vCPUs (AMD EPYC), summing to 47 s.", "Gaussian-process model of a hybrid's correction to the bands, 5 runs: 2 to 3 s each on 4 vCPUs (Intel Xeon), summing to 13 s.", "HSE06+SOC single point with band energies, 4 runs (5 atoms, 5×5×5 k-mesh, light settings): from 23 s (bands at 13 k-points) to 29 s (bands at 18 k-points) on 16 vCPUs (AMD EPYC), summing to 1.7 min.", "BoltzTraP2, band interpolation and Boltzmann transport (5 atoms, 10 bands, 654 irreducible k-points): 47 s on 4 vCPUs (Intel Xeon).", "BoltzTraP2, band interpolation and search for valleys (5 atoms, 10 bands, 654 irreducible k-points): 37 s on 4 vCPUs (Intel Xeon).", "Together these used 52 vCPU-minutes."]}}